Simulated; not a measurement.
{"formula": "SnSe2", "space_group": "P6_3mc", "property": "spontaneous polarisation and its reversal", "method": {"name": "r²SCAN+rVV10, by the Berry phase along a path from a relaxed non-polar structure, at 0 K", "program": "The DFT code, with our own scripts for that structure, the path, the branch and the barrier", "known_error": "In our tests on 22 ferroelectric phases, the polarisation at 0 K was typically 28% from the one measured at finite temperature and usually too high, by half or more in all five with barriers under 5 meV per atom. At worst it was 6.6 times the measured one in SrBi₂Ta₂O₉ and 3.5 times in Sn₂P₂S₆, or 1.9 and 2.3 times other published values, which we took up only after seeing those misses. No measurement tests the barrier or the field."}, "notes": ["The reference was relaxed with its symmetry held, and is given with its own axes, origin and order of sites.", "The reference is the top of the path. Another route could be easier.", "The values leave out spin–orbit coupling."], "caution": "Some of these results are doubtful; see the notes after them.", "structure": {"cell": {"a": 3.825, "c": 12.457}, "sites": [["Sn", "2b", "1/3", "2/3", 0], ["Se", "2a", 0, 0, 0.1267], ["Se", "2b", "1/3", "2/3", 0.3735]], "relaxed_in": "r²SCAN+rVV10", "starting_structure": "a calculated one from the Alexandria database"}, "values": {"spontaneous_polarisation_μC_per_cm2": 0, "switching_barrier_upper_bound_meV_per_atom": 6.9, "polar_well_depth_upper_bound_meV_per_atom": 6.9, "ideal_switching_field_upper_bound_MV_per_cm": null, "reference_band_gap_eV": 0.52, "reference_energy_above_the_crystal_meV_per_atom": 6.9, "reference_structure": {"space_group": "Cmce", "cell": {"a": 3.832, "b": 6.599, "c": 12.743}, "sites": [["Sn", "4a", 0, 0, 0], ["Se", "8f", 0, 0.1649, 0.3761]]}}, "ground_state": {"method": "r²SCAN+rVV10", "program": "dft", "energy_above_hull_meV_per_atom": 0, "magnetic_order": "none"}, "notes_on_the_results": {"notes": ["The polarisation is under 0.3 μC/cm², which the calculation doesn't resolve, and is given as 0. The polarisation is the change from the reference, a non-polar structure halfway to the reversed crystal, on the one branch that the Berry phase follows over 7 points of a path from there to the crystal, which are interpolated and not relaxed. It is the charge that this route carries, and one that moves other atoms, or turns whole molecules, can give another size or the opposite sign.", "No switching field is given, since that needs a clear barrier, and a polarisation that is sizeable and grows steadily all along the path.", "The path has a gap at every point that was calculated.", "The search went on to far references, which take a large shear, or a shift of over 1.2 Å for some atom or 0.56 Å as a root mean square, but any that DFT was given couldn't be relaxed, or changed too far as it relaxed.", "Of three far references that were found, DFT was given only the nearest two.", "The remaining notes are on the crystal's structure and ground state.", "At its size, the gap in r²SCAN+rVV10 is typically 20 to 40% too narrow, by our tests, and can be under half the real one."]}, "run_times": {"this_property": ["r²SCAN+rVV10 relaxation, 3 runs (6 atoms): from 11 s (7×7×7 k-mesh, 6 steps) to 34 s (192 k-points, 21 steps) on 4 vCPUs (AMD EPYC), summing to 66 s.", "r²SCAN+rVV10 relaxation, 5 runs (6 atoms): from 10 s (900 k-points, 6 steps) to 16 s (300 k-points, 5 steps) on 16 vCPUs (AMD EPYC), summing to 66 s.", "r²SCAN+rVV10 single point with band energies (6 atoms, 144 k-points, bands at 155 k-points): 9 s on 16 vCPUs (AMD EPYC).", "r²SCAN+rVV10 single point with band energies, 2 runs (6 atoms, 144 k-points): 9 s (bands at 7 k-points) and 12 s (bands at 21 k-points) on 4 vCPUs (AMD EPYC).", "r²SCAN+rVV10 single point with Berry-phase polarisation, 7 runs (6 atoms, 484 k-points): 39 to 70 s each on 4 vCPUs (AMD EPYC), summing to 7.0 min.", "The learned potential PET-OMat, screening of polarisation-switching paths (6 atoms, 3 paths): 13 s on 4 vCPUs (Intel Xeon).", "Together these used 55 vCPU-minutes."]}}